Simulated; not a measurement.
{"formula": "SrCaGe3", "space_group": "Cmcm", "property": "orbital make-up of the electronic states", "method": {"name": "r²SCAN, with Löwdin's projections of the states", "program": "our DFT code", "known_error": "In our tests on 61 crystals, our DFT code and VASP agreed within 0.05 eV on a centre and 1 point on a share nine times in ten, but another choice of orbitals often changes a share by 10 to 60% of itself, and typically moves a centre by 0.1 eV, or by 0.3 for an early metal's d and 0.7 for a metal's p."}, "notes": ["Our DFT code projects the states on free atoms' orbitals, made orthogonal by Löwdin's method, and our own script averages over energy, so counts and shares are approximate.", "A shell's centre is the mean energy of the middle 80% of its filled states, over all its element's atoms, and its marks are the means around their 10% and 90% points. Its count includes its share of the bonds, so a formally empty shell has one too.", "Energies are from the Fermi level, and states are counted down to −17 eV. A shell may have gaps between its marks, so its centre is a mean and needn't be a level. Weight in a distant band can pull a mark far out, and the centre too.", "Densities of states are of both spins, and are converged to about 5%, except beside narrow peaks and in dips. Those at the Fermi level are averaged over about 0.1 eV, so beside a steep edge they take in its tail.", "The rest of the states lies in shells that aren't named, such as most elements' outer s, or in no orbital, as between the atoms. Most metals' empty p shells aren't projected on, so their neighbours' counts and shares take in part of that weight.", "The empty d shells of Sr and Ca are projected on for the shares, and not for the counts.", "The d shells of Sr and Ca are wide enough to take in part of the neighbours' states, so their weight at the Fermi level can be too high."], "values": {"filled_shells": {"Ge 4s": {"electrons_per_atom": 1.6, "centre_eV": -8.41, "lower_mark_eV": -10.8, "upper_mark_eV": -3.3}, "Ge 4p": {"electrons_per_atom": 3.3, "centre_eV": -2.63, "lower_mark_eV": -6.9, "upper_mark_eV": -0.7}}, "states_at_the_fermi_level_per_eV_per_atom": 0.32, "mean_states_per_eV_per_atom_in_ranges_from_the_fermi_level": {"−1.5 to 0 eV": 0.42, "−0.3 to 0 eV": 0.38, "0 to 0.3 eV": 0.29, "0 to 1.5 eV": 0.42}, "shares_at_the_fermi_level_percent": {"Ge 4p": 55, "Ca 3d": 17, "Sr 4d": 14, "Ge 4s": 10, "the rest": 4}, "states_at_the_fermi_level_per_eV_per_atom_of_its_element": {"Sr 4d": 0.22, "Ca 3d": 0.27, "Ge 4s": 0.055, "Ge 4p": 0.29}}, "structure": {"cell": {"a": 4.564, "b": 27.65, "c": 4.047}, "sites": [["Sr", "4c", 0, 0.0767, 0.25], ["Ca", "4c", 0, 0.7959, 0.25], ["Ge", "4c", 0, 0.3724, 0.25], ["Ge", "4c", 0, 0.4736, 0.25], ["Ge", "4c", 0, 0.6842, 0.25]], "relaxed_in": "r²SCAN", "starting_structure": "a calculated one from the Alexandria database"}, "ground_state": {"method": "r²SCAN", "program": "our DFT code", "energy_above_hull_meV_per_atom": 46, "magnetic_order": "none"}, "notes_on_the_results": {"notes": ["Within 1.5 eV of the Fermi level the density of states, per eV and atom and averaged over about 0.1 eV, is highest (0.62) at +1.15 eV. Within 1.5 eV of the Fermi level it is lowest (0.28) at +0.15 eV."]}, "run_times": {"this_property": ["Our DFT code, r²SCAN single point with density of states, 2 runs (10 atoms, 576 k-points, 3,600-point k-mesh for the density of states): 67 to 70 s each on 16 vCPUs (AMD EPYC).", "Of these, the runs added for the analysis of the shells (methods run: r²SCAN) used 19 vCPU-minutes.", "Of these, the runs added for the analysis of the Fermi level (methods run: r²SCAN) used 18 vCPU-minutes.", "A calculation may also rest on runs that weren't added for it."]}}